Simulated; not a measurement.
{"formula": "MgV3O9", "space_group": "C2/c", "property": "electric field gradients and quadrupole couplings", "method": {"name": "r²SCAN", "program": "dft", "known_error": "In our tests on 74 crystals, none a known magnet or with a U, 83 quadrupole couplings lay typically 10% from the measured ones, but small ones can be far off, and in four salts with nearly degenerate d orbitals Fe's Mössbauer splittings were mostly 1.6 to 3 times too large."}, "notes": ["The gradients are for atoms at rest. Vzz is the tensor's principal value of largest size. A coupling is the size of eQVzz/h, for the isotope's tabulated quadrupole moment Q (Stone, IAEA, INDC(NDS)-0833, 2021). A site's number counts its element's sites in the structure's order.", "The gradients are those of the magnetic state, whose order, uneven filling of the orbitals or slight distortion can give a site a gradient or an asymmetry that the structure's symmetry forbids. Where it makes a site's atoms differ, the largest is given. An NQR line leaves out the hyperfine field of that order, which would split it.", "The remaining notes are on the crystal's structure and ground state.", "Where the moments lie on non-metals, the gap in r²SCAN can be far narrower than a hybrid functional's.", "r²SCAN can choose the wrong magnetic order, or give one to a crystal that really has none."], "caution": "Some of these results are doubtful; see the notes after them.", "structure": {"cell": {"a": 14.189, "b": 7.21, "c": 10.144, "beta": 127.15}, "sites": [["Mg", "4c", 0.25, 0.25, 0], ["V", "4e", 0, 0.4643, 0.25], ["V", "8f", 0.1231, 0.1031, 0.1823], ["O", "4a", 0, 0, 0], ["O", "8f", 0.0748, 0.3264, 0.2007], ["O", "8f", 0.0932, 0.3878, 0.9023], ["O", "8f", 0.1688, 0.0266, 0.8451], ["O", "8f", 0.2313, 0.131, 0.1689]], "relaxed_in": "r²SCAN", "starting_structure": "a calculated one from the Alexandria database"}, "values": {"sites": {"Mg": {"Vzz_1e21_V_per_m2": -0.5, "asymmetry": 0.82, "isotope": "25Mg", "quadrupole_coupling_size_MHz": 2.4, "highest_NQR_line_MHz": 0.653}, "V1": {"Vzz_1e21_V_per_m2": -3.5, "asymmetry": 0.66, "Vzz_axis": "along b", "isotope": "51V", "quadrupole_coupling_size_MHz": 4.4, "highest_NQR_line_MHz": 0.9}, "V2": {"Vzz_1e21_V_per_m2": -3.56, "asymmetry": 0.99, "isotope": "51V", "quadrupole_coupling_size_MHz": 4.47, "highest_NQR_line_MHz": 0.859}, "O1": {"Vzz_1e21_V_per_m2": 4.39, "asymmetry": 0.88, "isotope": "17O", "quadrupole_coupling_size_MHz": 2.72, "highest_NQR_line_MHz": 0.732}, "O2": {"Vzz_1e21_V_per_m2": 4.0, "asymmetry": 0.47, "isotope": "17O", "quadrupole_coupling_size_MHz": 2.48, "highest_NQR_line_MHz": 0.715}, "O3": {"Vzz_1e21_V_per_m2": 8.72, "asymmetry": 0.37, "isotope": "17O", "quadrupole_coupling_size_MHz": 5.4, "highest_NQR_line_MHz": 1.58}, "O4": {"Vzz_1e21_V_per_m2": -1.34, "asymmetry": 0.35, "isotope": "17O", "quadrupole_coupling_size_MHz": 0.828, "highest_NQR_line_MHz": 0.243}, "O5": {"Vzz_1e21_V_per_m2": -1.88, "asymmetry": 0.31, "isotope": "17O", "quadrupole_coupling_size_MHz": 1.16, "highest_NQR_line_MHz": 0.343}}}, "ground_state": {"method": "r²SCAN", "program": "dft", "energy_above_hull_meV_per_atom": 130, "magnetic_order": "ferromagnetic", "kind_of_order_is_decided_in_this_method": false}, "notes_on_the_results": {"notes": ["By Löwdin's projections, V1's d orbitals hold 3.24 electrons, and dxy + dx²−y² − (dxz + dyz)/2 − dz² is −0.06, with z along the axis of Vzz; V2's d orbitals hold 3.25 electrons, and dxy + dx²−y² − (dxz + dyz)/2 − dz² is −0.21, with z along the axis of Vzz. These counts move charge from anions to cations, so they compare only between sites with like neighbours, and to about 0.03 electron. A positive imbalance makes Vzz more positive, but uneven p orbitals, which aren't counted, often outweigh it.", "Where the asymmetry is near 1, Vzz's sign and axis say little.", "The remaining notes are on the crystal's structure and ground state.", "The magnetic order is undecided, since the lowest states are too close to rank with confidence."]}, "run_times": {"this_property": ["r²SCAN single point with electric field gradients, 2 runs (26 atoms, spin-polarised): 41 s (144 k-points) and 66 s (245 k-points) on 16 vCPUs (AMD EPYC).", "r²SCAN single point (26 atoms, 240 k-points, spin-polarised): 77 s on 16 vCPUs (AMD EPYC).", "Together these used 49 vCPU-minutes."]}}